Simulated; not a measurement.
{"formula": "SrRhPtGa2", "space_group": "P4/nmm", "property": "electric field gradients and quadrupole couplings", "method": {"name": "r²SCAN", "program": "dft", "known_error": "These runs use's own PAW data, which differ from the ground state's."}, "notes": ["The gradients are for atoms at rest. Vzz is the tensor's principal value of largest size. A coupling is the size of eQVzz/h, for the isotope's tabulated quadrupole moment Q (Stone, IAEA, INDC(NDS)-0833, 2021). A site's number counts its element's sites in the structure's order.", "Spin–orbit coupling is left out, which can move the gradients at and beside Pt. In our tests it moved some heavy elements' by next to nothing, and Bi's in Bi₂Se₃ by over half.", "We haven't compared a gradient at Pt with measurement, so the known error doesn't cover it."], "caution": "Some of these results are doubtful; see the notes after them.", "values": {"sites": {"Sr": {"Vzz_1e21_V_per_m2": 0.17, "asymmetry": 0.0, "isotope": "87Sr", "quadrupole_coupling_size_MHz": 1.22, "highest_NQR_line_MHz": 0.203}, "Rh": {"Vzz_1e21_V_per_m2": 7.87, "asymmetry": 0.0}, "Pt": {"Vzz_1e21_V_per_m2": -8.34, "asymmetry": 0.0, "Vzz_axis": "along c (towards a neighbouring Ga)"}, "Ga1": {"Vzz_1e21_V_per_m2": -0.32, "asymmetry": 0.0, "isotope": "69Ga", "quadrupole_coupling_size_MHz": 1.33, "highest_NQR_line_MHz": 0.665}, "Ga2": {"Vzz_1e21_V_per_m2": -1.56, "asymmetry": 0.0, "isotope": "69Ga", "quadrupole_coupling_size_MHz": 6.46, "highest_NQR_line_MHz": 3.23}}}, "structure": {"origin_choice": 2, "cell": {"a": 4.374, "c": 10.12}, "sites": [["Sr", "2c", 0.25, 0.25, 0.2394], ["Rh", "2a", 0.75, 0.25, 0], ["Pt", "2c", 0.25, 0.25, 0.629], ["Ga", "2b", 0.75, 0.25, 0.5], ["Ga", "2c", 0.25, 0.25, 0.8836]], "relaxed_in": "r²SCAN", "starting_structure": "a calculated one from the Open Quantum Materials Database"}, "ground_state": {"method": "r²SCAN", "program": "dft", "energy_above_hull_meV_per_atom": 0, "magnetic_order": "none"}, "notes_on_the_results": {"notes": ["By Löwdin's projections in the DFT code, Pt's d orbitals hold 9.04 electrons, and dxy + dx²−y² − (dxz + dyz)/2 − dz² is 0.00, with z along the axis of Vzz. These counts move charge from anions to cations, so they compare only between sites with like neighbours, and to about 0.03 electron. A positive imbalance makes Vzz more positive, but uneven p orbitals, which aren't counted, often outweigh it.", "The gradient at Pt is what is left of large parts that cancel.", "At Sr, Rh, Ga1 and Ga2, a coarser mesh of k-points may change the gradient by up to a quarter, or by 0.04 × 10²¹ V/m² where it is small."]}, "run_times": {"this_property": ["r²SCAN single point with electric field gradients (10 atoms, 2,028 k-points): 1.8 min on 4 vCPUs (Intel Xeon).", "r²SCAN single point with electric field gradients on a coarser k-mesh as a check (10 atoms, 968 k-points): 34 s on 4 vCPUs (Intel Xeon).", "r²SCAN single point (10 atoms, 486 k-points): 26 s on 4 vCPUs (AMD EPYC).", "Together these used 11 vCPU-minutes."]}}